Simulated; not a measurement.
{"formula": "NdMoBO6", "space_group": "P2_1/c", "property": "electric field gradients and quadrupole couplings", "method": {"name": "r²SCAN", "program": "our DFT code", "known_error": "In our tests on 74 crystals, 83 quadrupole couplings of various elements lay typically 10% from the measured ones, and within 25% four times in five, though small ones can be far off."}, "notes": ["The gradients are for atoms at rest. Vzz is the tensor's principal value of largest size. A coupling is the size of eQVzz/h, for the isotope's tabulated quadrupole moment Q (Stone, IAEA, INDC(NDS)-0833, 2021). A site's number counts its element's sites in the structure's order.", "Any hyperfine field from the 4f moments of Nd is left out.", "The remaining notes are on the crystal's structure and ground state.", "Nd is calculated as trivalent, with its 4f electrons held in the core, so their moment and levels are left out. Its PAW file is pslibrary's, regenerated with an added f projector that was set by agreement with VASP.", "The gap in r²SCAN is usually too narrow, but the 4f levels that are left out, above all Pr's and Tb's, can really lie inside a wide gap, and make the real one narrower still."], "caution": "Some of these results are doubtful; see the notes after them.", "structure": {"cell": {"a": 10.204, "b": 4.137, "c": 11.905, "beta": 116.6}, "sites": [["Nd", "4e", 0.1958, 0.2073, 0.0292], ["Mo", "4e", 0.3541, 0.6981, 0.8167], ["B", "4e", 0.0024, 0.6654, 0.8088], ["O", "4e", 0.0016, 0.7274, 0.4137], ["O", "4e", 0.0321, 0.1609, 0.3012], ["O", "4e", 0.2627, 0.7162, 0.4108], ["O", "4e", 0.2572, 0.7128, 0.1488], ["O", "4e", 0.3369, 0.2231, 0.2999], ["O", "4e", 0.4572, 0.2263, 0.1076]], "relaxed_in": "r²SCAN", "starting_structure": "a measured one from the Crystallography Open Database"}, "values": {"sites": {"Nd": {"Vzz_1e21_V_per_m2": null}, "Mo": {"Vzz_1e21_V_per_m2": 10.4, "asymmetry": 0.12, "isotope": "95Mo", "quadrupole_coupling_size_MHz": 5.56, "highest_NQR_line_MHz": 1.66}, "B": {"Vzz_1e21_V_per_m2": 2.74, "asymmetry": 0.49, "Vzz_axis": "at 89° to its shortest bond (to O)", "isotope": "11B", "quadrupole_coupling_size_MHz": 2.69, "highest_NQR_line_MHz": 1.4}, "O1": {"Vzz_1e21_V_per_m2": -6.17, "asymmetry": 0.53, "isotope": "17O", "quadrupole_coupling_size_MHz": 3.82, "highest_NQR_line_MHz": 1.09}, "O2": {"Vzz_1e21_V_per_m2": 8.47, "asymmetry": 0.82, "isotope": "17O", "quadrupole_coupling_size_MHz": 5.24, "highest_NQR_line_MHz": 1.43}, "O3": {"Vzz_1e21_V_per_m2": 2.89, "asymmetry": 0.55, "isotope": "17O", "quadrupole_coupling_size_MHz": 1.79, "highest_NQR_line_MHz": 0.509}, "O4": {"Vzz_1e21_V_per_m2": 3.52, "asymmetry": 0.1, "isotope": "17O", "quadrupole_coupling_size_MHz": 2.18, "highest_NQR_line_MHz": 0.652}, "O5": {"Vzz_1e21_V_per_m2": -2.26, "asymmetry": 0.48, "isotope": "17O", "quadrupole_coupling_size_MHz": 1.4, "highest_NQR_line_MHz": 0.403}, "O6": {"Vzz_1e21_V_per_m2": 2.48, "asymmetry": 0.45, "isotope": "17O", "quadrupole_coupling_size_MHz": 1.54, "highest_NQR_line_MHz": 0.445}}}, "ground_state": {"method": "r²SCAN", "program": "our DFT code", "energy_above_hull_meV_per_atom": 14, "magnetic_order_without_4f_moments": "none"}, "notes_on_the_results": {"notes": ["In 10²¹ V/m², Vzz comes out as +13.3 (asymmetry 0.14) at Nd. That isn't given as a value, since the 4f electrons are frozen as a round shell, which leaves out their own gradient.", "By Löwdin's projections, B's p orbital along the axis of Vzz holds 0.50 electrons, and the two across it 0.63 each on average. These counts move charge from anions to cations, so they compare only between sites with like neighbours, and to about 0.03 electron. In our tests an imbalance of under 0.2 electron followed the gradient poorly.", "Where the asymmetry is near 1, Vzz's sign and axis say little."]}, "run_times": {"this_property": ["Our DFT code, r²SCAN single point with electric field gradients (36 atoms, 100 k-points): 18 s on 16 vCPUs (AMD EPYC).", "Our DFT code, r²SCAN single point (36 atoms, 100 k-points): 23 s on 16 vCPUs (AMD EPYC).", "Together these used 11 vCPU-minutes."]}}